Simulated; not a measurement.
{"formula": "Sc2WRu3", "space_group": "P-3m1", "property": "optical response and colour of a metal", "method": {"name": "r²SCAN", "program": "dft", "known_error": "In our tests on 21 metals, its reflectance near 633 nm missed the measured one by 4 percentage points in the median, but by 19 to 28 in copper, TiN and AuAl₂, and in an earlier test by 38 in VN."}, "notes": ["The spectrum is that of independent particles, without local fields or spin–orbit coupling. The free electrons' damping isn't calculated, but taken as 0.1 eV. The transitions between bands are smeared by 0.1 eV, and their lifetimes, which would smooth peaks and dips, are left out.", "A reflectance is a flat surface's at normal incidence, and the colour is that of its mirror reflection in daylight. They and ε are means over polarisations. The film is free-standing and has that mean ε, and the sunlight is AM1.5G. The sphere is far smaller than the wavelength, and a value for a range is a mean over photon energy.", "The lowest plasmon is taken as the first energy at which ε₁ rises through zero with an ε₂ under 2, or under 5 if that zero is sharp. The strongest peak of energy loss can lie far higher. Over 8 eV ε₁ often grazes zero, so the plasmon can be many eV wide, and another zero could have counted. Its energy hasn't been tested against measurement."], "caution": "The crystal's structure or ground state is in some doubt; see the notes after the results.", "values": {"unscreened_plasma_energy_of_free_electrons_eV": 3.95, "least_unscreened_plasma_energy_over_polarisations_eV": 3.87, "polarisation_of_plasmon_and_onset": "none, as they are those of the mean ε", "lowest_plasmon_eV": 10.66, "interband_onset_eV": null, "reflectance_percent": {"450 nm": 57, "550 nm": 57, "633 nm": 57, "650 nm": 57}, "permittivity_at_633_nm": {"ε1": 12, "ε2": 32}, "interband_ε2": {"0.5 eV": 28, "0.75 eV": 37, "1 eV": 27, "1.25 eV": 27, "1.5 eV": 31, "2 eV": 32, "3 eV": 24, "5 eV": 16}, "colour_CIELAB": {"L*": 80, "a*": -1, "b*": 1, "C*": 1}, "sunlight_absorbed_by_an_opaque_piece_percent": 43, "daylight_through_a_10_nm_film_percent": 13, "width_of_hyperbolic_range_eV": 0.0, "absorption_of_a_small_sphere_in_water_um2_per_um3": {"400 to 700 nm": 8.4, "700 to 1350 nm": 3.3}, "mean_interband_ε2_from_800_to_2500_nm": 30}, "structure": {"cell": {"a": 4.452, "c": 5.465}, "sites": [["Sc", "2d", "1/3", "2/3", 0.3371], ["W", "1a", 0, 0, 0], ["Ru", "1b", 0, 0, 0.5], ["Ru", "2d", "1/3", "2/3", 0.848]], "relaxed_in": "r²SCAN", "starting_structure": "a guess, made by putting other elements into another crystal's structure, and relaxing or resizing it with learned potentials"}, "ground_state": {"method": "r²SCAN", "program": "dft", "energy_above_hull_meV_per_atom": 6, "magnetic_order": "none"}, "notes_on_the_results": {"notes": ["The free electrons' plasma energy is 3.95 eV (3.9 across c and 4.1 along c). The mean ε₁ first rises through zero at 0.52 eV, but with an ε₂ of 40 that is too damped to count as a plasmon. The lowest zero that is sharp, or has little loss, is the plasmon at 10.66 eV.", "Up to 8 eV, the mean ε₂ of the transitions between bands has local peaks of 39 at 0.7 eV and 32 at 1.9 eV. It is already over 1 at 0.3 eV, the lowest energy that is looked at, so no onset is given. A clear window, in which it stays under 1 just above the plasmon, is looked for only where the plasmon lies under 5 eV.", "At 633 nm, depending on the polarisation, it reflects 56% across c and 59% along c, a contrast of 2 points by the unrounded values.", "The absorption of a small sphere of it in water has no strong, clear peak between 0.5 and 5 eV, but rises to 35 μm² per μm³ by 5 eV. The sphere's plasmon needs ε₁ near −3.5 and a small ε₂.", "From 4.10 eV to 4.81 eV, ε₁ is negative for one polarisation and positive for another, and that is the widest of several such stretches. But to count as hyperbolic it has to be larger in size than ε₂ in both, and no such range is 0.05 eV wide. Within that stretch it comes nearest at 4.24 eV, where ε is −6.0 + 18i across c and 2.0 + 14i along c.", "The remaining notes are on the crystal's structure and ground state.", "Learned potentials relaxed some other structures of this formula and put them higher, and DFT didn't calculate them, so one may still be lower."]}, "run_times": {"this_property": ["r²SCAN single point with independent-particle optics (6 atoms, 800 k-points, 102 bands, k·p interpolation between the k-points): 53 s on 4 vCPUs (AMD EPYC)."]}}